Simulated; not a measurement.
{"material": "Pm-3m NdZn(110) on Pnnm Ti₂Se(100)", "family": "joints between two conductors", "design": {"substrate": "Ti2Se", "film": "NdZn", "fit": 1}, "method": "One abrupt interface between two stoichiometric slabs in vacuum, at 0 K, with the film strained to the substrate. Indices are on the axes of each space group's standard setting. Each crystal was relaxed beforehand in r²SCAN+rVV10 in VASP. The learned potential PET-MAD ranked its faces and endings, and with D3 chose the arrangement, and but for magnetic metals and some other magnets set the film's thinning and inner displacements and each slab's far face, which DFT holds as they are. r²SCAN+rVV10 in our DFT code (PAW, 480 eV, dipole correction) relaxed up to 6 Å on each side of the interface, and the same atoms of each slab alone, for up to three pairs of endings. The values are those of the pair with the highest work of separation less the cost of its two cuts, which is the potential's less what the bare slabs gain in DFT.", "check_against_measurements": {"summary": "The works were compared with published values for 30 pairs. The 6 pairs of solid elements, whose values rest on estimated surface energies, were 0.27 J/m² off (root mean square), but the 24 of a metal on a carbide, nitride or boride, mostly measured as liquid drops and then raised by 28% (the median by which the solid metals' calculated surface energies exceed their liquids' measured surface tensions), were 1.3 J/m² too high on average, and their differences hardly beat predicting none (1.15 against 1.26 J/m²). The work functions of 41 faces, nearly all of elements, were 0.31 eV off, and 0.11 eV too low on average. Works between other compounds, and the distance, are unchecked. About a fifth of the library was added after this comparison: most of its magnets, ordered alloys and semimetals, every crystal of over 24 atoms, and those with Pr, Nd or a noble gas.", "properties": {"work of separation": {"bar": "missed, with an error in a change of 1.18 J/m², against a bar of 0.45 and 1.44 for predicting no change", "least_change_taken_as_resolved": "1.45 J/m²"}, "contact potential": {"bar": "missed, with an error in a change of 0.41 eV, against a bar of 0.30 and 0.82 for predicting no change", "least_change_taken_as_resolved": "0.45 eV"}}}, "warnings": ["The 4f electrons of Nd are held in the core, as for a trivalent atom, by pslibrary's PAW files with an added f projector that was set by agreement with VASP.", "Only those faces of Ti₂Se that have small cells were tried, so it may have one of lower energy.", "Nothing tests how far the two crystals would react in time, or whether this interface could be grown. Other faces, endings or oxygen contents can give very different values."], "caution": "Some of these results are doubtful; see the notes after them.", "substrate": {"formula": "Ti2Se", "space_group": "Pnnm", "lattice_lengths_A": [11.706, 14.487, 3.431], "face": "(100)", "cells_in_the_ending": 1, "outer_planes_before_relaxing": "TiSe, Ti at 0.5 Å, Ti₂ at 1.0 Å, TiSe at 1.3 Å", "on_the_relaxed_bare_face": "each element's outermost atom lies at a depth of 0.0 Å for Se and 0.3 Å for Ti", "bare_work_function_eV": 3.84}, "film": {"formula": "NdZn", "space_group": "Pm-3m", "lattice_lengths_A": [3.652, 3.652, 3.652], "face": "(110)", "cells_in_the_ending": 1, "outer_planes_before_relaxing": "NdZn, NdZn at 2.6 Å", "on_the_relaxed_bare_face": "each element's outermost atom lies at a depth of 0.0 Å for Nd and 0.1 Å for Zn", "note": "The lattice lengths are the unstrained crystal's, and the bare levels the strained film's.", "bare_work_function_eV": 3.38}, "fit": "8 cells of NdZn(110) on 3 of Ti₂Se(100), with [1-10] along [001], in 149.1 Å² and 188 atoms; the film is strained by −0.4% and −0.8% in the plane and +0.8% along its normal", "values": {"work_of_separation_J_per_m2": 2.2, "shortest_distance_across_A": 2.6, "contact_potential_eV": -0.46}, "standard_errors": {}, "definitions": {"work_of_separation_J_per_m2": "The energy to part the interface into two relaxed slabs, with the film still strained.", "shortest_distance_across_A": "The shortest distance between an atom of the substrate and one of the film.", "contact_potential_eV": "The film's work function less the substrate's, on the bare faces that join."}, "search": ["the learned potential PET-MAD, with D3's dispersion, relaxed 30 placings of 3 pairs of endings, and has a work of separation of 2.30 J/m² for this one", "Ti₂Se ends, before relaxing and in one cell of its face, in TiSe, Ti at 0.5 Å, Ti₂ at 1.0 Å, TiSe at 1.3 Å", "NdZn ends, before relaxing and in one cell of its face, in NdZn, NdZn at 2.6 Å", "the potential has no spin, and was given La in place of Nd"], "other_endings": ["in the same DFT with Ti₂Se ending in Se, TiSe at 0.8 Å, Ti at 1.3 Å, Ti₂ at 1.8 Å (the cut goes through a plane of Se₂, and leaves it partly filled, with Se), which ranks 0.42 J/m² behind: contact potential −0.71 eV and work of separation 1.75 J/m², with a bare work function of 4.09 eV for Ti₂Se and Zn–Se nearest across (its joined cell's furthest atom, of Zn, moved 1.60 Å; less sure, for a rearranged joined cell and a slab that may have changed form)", "in the same DFT with Ti₂Se ending in Se₂, TiSe at 0.8 Å, Ti at 1.3 Å, Ti₂ at 1.8 Å, which ranks 0.73 J/m² behind: contact potential −0.83 eV and work of separation 1.47 J/m², with a bare work function of 4.21 eV for Ti₂Se and Zn–Se nearest across (its joined cell's furthest atom, of Zn, moved 1.36 Å; less sure, for a rearranged joined cell and a slab that may have changed form)"], "bonding": "shortest distance across 2.60 Å (Zn–Ti, the film's atom first); contacts within 1.17 times their covalent radii and 0.7 Å of both atoms' shortest: Zn–Ti 13.4 per nm² at 2.60–3.25 Å, Zn–Se 2.0 per nm² at 2.67–2.78 Å, Nd–Se 5.4 per nm² at 2.81–3.47 Å, Nd–Ti 9.4 per nm² at 3.09–3.56 Å", "structure": {"cell_A": [[10.293, 0.0, 0.0], [0.0, 14.487, 0.0], [0.0, 0.0, 38.4]], "symbols": "Se Se Ti Se Ti Ti Ti Ti Se Ti Ti Se Ti Ti Ti Ti Se Ti Se Se Ti Se Ti Ti Ti Ti Se Ti Ti Se Ti Ti Ti Ti Se Ti Se Se Ti Se Ti Ti Ti Ti Se Ti Ti Se Ti Ti Ti Ti Se Ti Se Se Ti Se Ti Ti Ti Ti Se Ti Ti Se Ti Ti Ti Ti Se Ti Se Se Ti Se Ti Ti Ti Ti Se Ti Ti Se Ti Ti Ti Ti Se Ti Se Se Ti Se Ti Ti Ti Ti Se Ti Ti Se Ti Ti Ti Ti Se Ti Nd Zn Nd Zn Nd Zn Nd Zn Nd Zn Nd Zn Nd Zn Nd Zn Nd Zn Nd Zn Nd Zn Nd Zn Nd Zn Nd Zn Nd Zn Nd Zn Nd Zn Nd Zn Nd Zn Nd Zn Nd Zn Nd Zn Nd Zn Nd Zn Nd Zn Nd Zn Nd Zn Nd Zn Nd Zn Nd Zn Nd Zn Nd Zn Nd Zn Nd Zn Nd Zn Nd Zn Nd Zn Nd Zn Nd Zn Nd Zn", "substrate_atoms": 108, "positions_from_the_learned_potential_A": [[1.72, 8.29, 7.29], [10.29, 1.25, 7.62], [10.29, 9.91, 8.24], [1.71, 4.91, 7.95], [10.29, 6.78, 8.63], [0.0, 13.41, 8.99], [10.29, 3.46, 9.22], [1.72, 1.07, 9.38], [1.72, 11.49, 9.26], [1.72, 8.74, 9.93], [1.71, 5.6, 10.55], [1.71, 2.98, 11.06], [1.71, 13.32, 11.2], [10.29, 10.99, 11.24], [10.29, 1.05, 11.62], [10.29, 7.52, 11.91], [1.71, 9.43, 12.4], [10.29, 4.27, 12.45], [0.0, 13.23, 13.05], [1.72, 6.02, 13.21], [1.72, 11.5, 13.84], [0.01, 2.19, 13.87], [1.72, 0.27, 14.31], [1.71, 8.33, 14.75], [1.72, 3.75, 15.06], [0.0, 6.1, 15.1], [0.01, 10.24, 15.31], [0.0, 12.89, 15.63], [10.28, 1.58, 16.33], [10.29, 4.19, 16.99], [10.25, 8.25, 16.97], [1.71, 10.73, 17.23], [1.72, 6.11, 17.36], [1.72, 14.3, 17.39], [0.02, 12.52, 18.17], [1.72, 2.7, 18.19], [5.15, 8.29, 7.29], [3.43, 1.25, 7.62], [3.43, 9.91, 8.24], [5.14, 4.91, 7.95], [3.43, 6.78, 8.63], [3.43, 13.41, 8.99], [3.43, 3.46, 9.22], [5.15, 1.07, 9.38], [5.15, 11.49, 9.26], [5.15, 8.74, 9.93], [5.14, 5.6, 10.55], [5.14, 2.98, 11.06], [5.15, 13.32, 11.2], [3.43, 10.99, 11.24], [3.43, 1.05, 11.62], [3.43, 7.52, 11.91], [5.15, 9.43, 12.4], [3.43, 4.27, 12.45], [3.43, 13.23, 13.05], [5.14, 6.02, 13.2], [5.15, 11.5, 13.84], [3.42, 2.18, 13.88], [5.14, 0.28, 14.31], [5.14, 8.33, 14.75], [5.12, 3.77, 14.98], [3.43, 6.1, 15.11], [3.42, 10.23, 15.32], [3.42, 12.89, 15.63], [3.47, 1.6, 16.35], [3.45, 4.2, 17.0], [3.47, 8.25, 16.99], [5.13, 10.8, 17.14], [5.18, 6.07, 17.28], [5.16, 14.22, 17.37], [3.41, 12.52, 18.2], [5.28, 2.77, 18.2], [8.58, 8.29, 7.29], [6.86, 1.25, 7.62], [6.86, 9.91, 8.24], [8.57, 4.91, 7.95], [6.86, 6.78, 8.63], [6.86, 13.41, 8.99], [6.86, 3.46, 9.22], [8.58, 1.07, 9.38], [8.58, 11.49, 9.26], [8.58, 8.74, 9.93], [8.57, 5.6, 10.55], [8.57, 2.98, 11.06], [8.58, 13.32, 11.2], [6.86, 10.99, 11.24], [6.86, 1.05, 11.62], [6.86, 7.52, 11.91], [8.58, 9.43, 12.4], [6.86, 4.27, 12.45], [6.86, 13.22, 13.06], [8.58, 6.02, 13.2], [8.58, 11.5, 13.83], [6.86, 2.19, 13.86], [8.58, 0.28, 14.3], [8.57, 8.33, 14.75], [8.61, 3.77, 14.98], [6.86, 6.14, 15.06], [6.86, 10.21, 15.32], [6.85, 12.86, 15.65], [6.84, 1.56, 16.3], [6.86, 4.18, 16.8], [6.86, 8.26, 17.13], [8.59, 10.8, 17.13], [8.54, 6.07, 17.28], [8.55, 14.22, 17.35], [6.86, 12.42, 18.28], [8.49, 2.7, 18.11], [4.15, 1.05, 31.11], [6.72, 2.86, 30.78], [6.73, 1.04, 28.22], [4.15, 2.86, 28.55], [4.15, 1.04, 25.63], [6.73, 2.86, 25.63], [6.93, 1.01, 22.5], [4.08, 2.59, 22.82], [3.69, 0.86, 20.12], [7.06, 3.26, 20.34], [9.3, 1.05, 31.11], [1.58, 2.86, 30.78], [1.58, 1.04, 28.22], [9.3, 2.86, 28.55], [9.3, 1.04, 25.63], [1.58, 2.86, 25.63], [1.25, 0.92, 23.08], [9.26, 3.23, 22.6], [9.96, 0.89, 20.07], [1.69, 2.96, 20.89], [4.15, 4.67, 31.11], [6.72, 6.48, 30.78], [6.73, 4.66, 28.22], [4.15, 6.48, 28.55], [4.15, 4.67, 25.63], [6.73, 6.48, 25.63], [6.48, 4.88, 22.82], [4.21, 6.92, 22.87], [3.71, 5.09, 20.1], [6.82, 5.95, 19.61], [9.3, 4.67, 31.11], [1.58, 6.48, 30.78], [1.58, 4.66, 28.22], [9.3, 6.48, 28.55], [9.3, 4.67, 25.63], [1.58, 6.48, 25.63], [1.86, 4.75, 23.26], [9.23, 6.23, 22.91], [9.93, 5.06, 20.08], [1.69, 8.08, 19.11], [4.15, 8.3, 31.11], [6.72, 10.1, 30.78], [6.73, 8.28, 28.22], [4.15, 10.1, 28.55], [4.15, 8.29, 25.63], [6.73, 10.1, 25.63], [6.98, 8.56, 22.63], [4.04, 9.68, 22.8], [4.56, 8.19, 19.96], [6.85, 9.97, 19.27], [9.3, 8.3, 31.11], [1.58, 10.1, 30.78], [1.58, 8.28, 28.22], [9.3, 10.1, 28.55], [9.3, 8.29, 25.63], [1.58, 10.1, 25.63], [1.36, 8.06, 22.66], [9.48, 10.26, 23.04], [9.09, 8.16, 19.91], [1.75, 10.22, 20.46], [4.15, 11.92, 31.11], [6.72, 13.73, 30.78], [6.73, 11.9, 28.22], [4.15, 13.72, 28.55], [4.15, 11.91, 25.63], [6.73, 13.72, 25.63], [6.36, 11.85, 23.28], [4.15, 14.09, 22.97], [4.87, 11.97, 20.63], [6.85, 0.89, 19.22], [9.3, 11.92, 31.11], [1.58, 13.73, 30.78], [1.58, 11.9, 28.22], [9.3, 13.72, 28.55], [9.3, 11.91, 25.63], [1.58, 13.72, 25.63], [1.86, 11.83, 23.12], [9.2, 13.5, 23.13], [8.87, 11.98, 20.62], [1.68, 12.88, 20.38]], "relaxed_positions_A": [[1.72, 8.29, 7.29], [10.29, 1.25, 7.62], [10.29, 9.91, 8.24], [1.71, 4.91, 7.95], [10.29, 6.78, 8.63], [0.0, 13.41, 8.99], [10.29, 3.46, 9.22], [1.72, 1.07, 9.38], [1.72, 11.49, 9.26], [1.72, 8.74, 9.93], [1.71, 5.6, 10.55], [1.71, 2.98, 11.06], [1.71, 13.32, 11.2], [10.29, 10.99, 11.24], [10.29, 1.05, 11.62], [10.29, 7.52, 11.91], [1.71, 9.43, 12.4], [10.29, 4.27, 12.45], [0.0, 13.19, 13.05], [1.71, 6.01, 13.22], [1.72, 11.48, 13.89], [0.01, 2.18, 13.88], [1.72, 0.29, 14.3], [1.71, 8.3, 14.78], [1.72, 3.74, 15.12], [0.01, 6.08, 15.14], [0.01, 10.22, 15.35], [0.01, 12.9, 15.64], [10.27, 1.56, 16.35], [10.27, 4.16, 17.07], [10.24, 8.23, 17.03], [1.71, 10.74, 17.29], [1.71, 6.07, 17.48], [1.72, 14.31, 17.46], [0.02, 12.53, 18.2], [1.72, 2.64, 18.25], [5.15, 8.29, 7.29], [3.43, 1.25, 7.62], [3.43, 9.91, 8.24], [5.14, 4.91, 7.95], [3.43, 6.78, 8.63], [3.43, 13.41, 8.99], [3.43, 3.46, 9.22], [5.15, 1.07, 9.38], [5.15, 11.49, 9.26], [5.15, 8.74, 9.93], [5.14, 5.6, 10.55], [5.14, 2.98, 11.06], [5.15, 13.32, 11.2], [3.43, 10.99, 11.24], [3.43, 1.05, 11.62], [3.43, 7.52, 11.91], [5.15, 9.43, 12.4], [3.43, 4.27, 12.45], [3.43, 13.19, 13.05], [5.14, 6.01, 13.21], [5.14, 11.48, 13.89], [3.42, 2.18, 13.88], [5.14, 0.28, 14.3], [5.15, 8.31, 14.78], [5.11, 3.76, 15.04], [3.42, 6.08, 15.14], [3.42, 10.22, 15.36], [3.42, 12.9, 15.65], [3.47, 1.56, 16.36], [3.45, 4.17, 17.08], [3.47, 8.22, 17.03], [5.13, 10.81, 17.2], [5.18, 6.09, 17.36], [5.17, 14.22, 17.41], [3.41, 12.52, 18.2], [5.26, 2.67, 18.21], [8.58, 8.29, 7.29], [6.86, 1.25, 7.62], [6.86, 9.91, 8.24], [8.57, 4.91, 7.95], [6.86, 6.78, 8.63], [6.86, 13.41, 8.99], [6.86, 3.46, 9.22], [8.58, 1.07, 9.38], [8.58, 11.49, 9.26], [8.58, 8.74, 9.93], [8.57, 5.6, 10.55], [8.57, 2.98, 11.06], [8.58, 13.32, 11.2], [6.86, 10.99, 11.24], [6.86, 1.05, 11.62], [6.86, 7.52, 11.91], [8.58, 9.43, 12.4], [6.86, 4.27, 12.45], [6.86, 13.19, 13.07], [8.58, 6.01, 13.21], [8.58, 11.48, 13.89], [6.86, 2.19, 13.87], [8.58, 0.28, 14.3], [8.57, 8.31, 14.77], [8.61, 3.76, 15.04], [6.86, 6.13, 15.09], [6.86, 10.2, 15.37], [6.86, 12.86, 15.68], [6.86, 1.54, 16.31], [6.86, 4.18, 16.88], [6.87, 8.28, 17.23], [8.59, 10.81, 17.2], [8.54, 6.08, 17.36], [8.55, 14.22, 17.41], [6.86, 12.44, 18.35], [8.48, 2.65, 18.18], [4.27, 1.11, 30.98], [6.85, 2.91, 30.65], [6.85, 1.09, 28.08], [4.28, 2.91, 28.41], [4.28, 1.1, 25.49], [6.85, 2.91, 25.49], [6.83, 1.13, 22.57], [4.17, 2.9, 22.74], [3.73, 0.85, 20.2], [6.9, 3.22, 20.31], [9.42, 1.11, 30.98], [1.7, 2.91, 30.65], [1.7, 1.09, 28.08], [9.42, 2.91, 28.41], [9.42, 1.1, 25.49], [1.7, 2.91, 25.49], [1.65, 1.05, 23.1], [9.43, 2.94, 22.71], [9.98, 0.85, 20.2], [1.72, 2.96, 20.83], [4.27, 4.73, 30.98], [6.85, 6.54, 30.65], [6.85, 4.71, 28.08], [4.28, 6.53, 28.41], [4.28, 4.72, 25.49], [6.85, 6.53, 25.49], [6.81, 4.87, 22.79], [4.31, 6.67, 22.91], [3.84, 4.92, 20.18], [6.86, 6.12, 19.67], [9.42, 4.73, 30.98], [1.7, 6.54, 30.65], [1.7, 4.71, 28.08], [9.42, 6.53, 28.41], [9.42, 4.72, 25.49], [1.7, 6.53, 25.49], [1.69, 4.81, 23.11], [9.33, 6.61, 22.9], [9.88, 4.91, 20.18], [1.71, 8.13, 19.15], [4.27, 8.35, 30.98], [6.85, 10.16, 30.65], [6.85, 8.33, 28.08], [4.28, 10.15, 28.41], [4.28, 8.34, 25.49], [6.85, 10.15, 25.49], [6.84, 8.47, 22.64], [4.14, 10.0, 22.89], [4.55, 8.27, 20.01], [6.86, 9.96, 19.32], [9.42, 8.35, 30.98], [1.7, 10.16, 30.65], [1.7, 8.33, 28.08], [9.42, 10.15, 28.41], [9.42, 8.34, 25.49], [1.7, 10.15, 25.49], [1.67, 8.22, 22.65], [9.5, 10.03, 22.93], [9.16, 8.26, 20.01], [1.75, 10.31, 20.46], [4.27, 11.97, 30.98], [6.85, 13.78, 30.65], [6.85, 11.96, 28.08], [4.28, 13.78, 28.41], [4.28, 11.96, 25.49], [6.85, 13.77, 25.49], [6.8, 11.92, 23.15], [4.3, 13.83, 22.97], [4.8, 11.94, 20.57], [6.86, 0.83, 19.28], [9.42, 11.97, 30.98], [1.7, 13.78, 30.65], [1.7, 11.96, 28.08], [9.42, 13.78, 28.41], [9.42, 11.96, 25.49], [1.7, 13.77, 25.49], [1.69, 11.93, 23.0], [9.32, 13.8, 22.97], [8.94, 11.93, 20.57], [1.72, 12.97, 20.35]], "largest_force_eV_per_A": 0.06}, "notes_on_the_results": {"warnings": ["The joined cell has rearranged, moving an atom of Zn in NdZn by 2.0 Å, and another search could end elsewhere.", "The crystals have begun to react or mix, and the values include that. These atoms have lost at least half of their shortest bonds to their own crystal, and are bonded to the other: 1 Zn of NdZn (from Nd to Ti).", "In the joined cell, through much of the slab of NdZn, some distances between neighbours have changed by about 0.3 Å beyond any strain, so it may no longer have the structure that is named."]}, "run_times": ["structure search with the learned potential PET-MAD and D3 (188 atoms): 334 s on 16 vCPUs (Intel Xeon).", "r²SCAN+rVV10 relaxation of a slab in our DFT code, 7 runs (80 to 188 atoms): 244 to 2,209 s each on 16 vCPUs (Intel Xeon).", "r²SCAN+rVV10 single point of a slab in our DFT code, 3 runs (188 atoms): 395 to 709 s each on 60 vCPUs (AMD EPYC, Intel Xeon).", "r²SCAN+rVV10 single point of a slab in our DFT code, 4 runs (80 to 108 atoms): 109 to 402 s each on 16 vCPUs (Intel Xeon)."]}